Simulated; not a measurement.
{"formula": "LaFe4As12", "space_group": "Im-3", "property": "Bader charges", "method": {"name": "r²SCAN, with Bader's analysis of the density", "program": "our DFT code", "known_error": "In our tests on over 100 crystals, our DFT code's and VASP's mean charges of an element differed by 0.01 e in the median, and by about 0.3 e at most, in perchlorates, where our DFT code's match a calculation with all the electrons."}, "notes": ["A Bader charge is not an oxidation state: in a salt it's usually smaller, and in an alloy it also counts how the atoms share the space.", "Our own script averages the atoms' charges, and gives any maximum of the density on a bond between two like atoms of a non-metal or metalloid to those atoms.", "Electrons between the atoms, as in an electride, count as an atom's unless the density has a maximum there."], "caution": "The crystal's structure or ground state is in some doubt; see the notes after the results.", "values": {"mean_charges_e": {"La": 1.59, "Fe": 0.25, "As": -0.21}, "mean_basin_volumes_Å3": {"La": 19.6, "Fe": 11.2, "As": 18.5}}, "structure": {"cell": {"a": 8.307}, "sites": [["La", "2a", 0, 0, 0], ["Fe", "8c", 0.25, 0.25, 0.25], ["As", "24g", 0, 0.1554, 0.3444]], "relaxed_in": "r²SCAN", "starting_structure": "a calculated one from the Materials Project"}, "ground_state": {"method": "r²SCAN", "program": "our DFT code", "energy_above_hull_meV_per_atom": 0, "magnetic_order": "ferromagnetic"}, "notes_on_the_results": {"notes": ["The remaining notes are on the crystal's structure and ground state.", "DFT often gives a metal weak moments that the real one lacks, so this one's may not be real.", "The ground state's Fermi level lies about 0.6 eV below a gap of about 0.5 eV, with 1 hole between them for every 17 atoms."]}, "run_times": {"this_property": ["Our DFT code, r²SCAN single point with Bader charges (17 atoms, 8×8×8 k-mesh, spin-polarised): 43 s on 16 vCPUs (AMD EPYC)."]}}